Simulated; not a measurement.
{"title": "I₂ breaking the Si–Si back bond of (*Si)₂(*SiI)SiI, on Si(100)-(2×1), with one I on each dimer atom", "sort": "cleavage of a back bond", "process": "chemical etching, by neutral molecules or atoms in a vacuum, with no ions, light or solvent", "equation": "(*Si)₂(*SiI)SiI + I₂(g) → (*Si)(*SiI)SiI₂ + *SiI", "notation": "A star marks an atom that is bound to the rest of the solid, a dot a dangling bond, and (g) one molecule or atom in the gas.", "surface": "Si(100)-(2×1), with one I on each dimer atom. It was made from the H-ended face, with I in place of each H.", "molecules": ["I₂, iodine"], "series": [{"series": "A molecule breaks one of a surface atom's bonds (the proton's relay: none; the surface: Si(100)-(2×1), with one I on each dimer atom; the site: 1; the bond: to *Si (a back bond); the atom's end groups: I; the atom's bonds to the solid: 3)", "what_changes": "the etchant", "here": "I₂"}, {"series": "A molecule breaks one of a surface atom's bonds (the etchant: I₂; the proton's relay: none; the surface: Si(100)-(2×1), with one I on each dimer atom; the site: 1; the atom's end groups: I; the atom's bonds to the solid: 3; the kind of bond: one to the solid)", "what_changes": "the bond", "here": "to *Si (a back bond)"}, {"series": "A molecule breaks one of a surface atom's bonds (the etchant: I₂; the proton's relay: none; the atom's end groups: I; the atom's bonds to the solid: 3; the kind of bond: one to the solid)", "what_changes": "the surface and its site, and where an atom has unlike bonds the one that breaks", "here": "Si(100)-(2×1), with one I on each dimer atom; site 1; (*Si)₂(*SiI)SiI; bond to *Si (a back bond)"}, {"series": "A molecule breaks one of a surface atom's bonds (the etchant: X₂; the proton's relay: none; the surface: Si(100)-(2×1), with one X on each dimer atom; the site: 1; the bond: to *Si (a back bond); the atom's end groups: X; the atom's bonds to the solid: 3)", "what_changes": "the halogen X", "here": "I"}], "method": {"slab": "The slab was cut from the bulk crystal, with 7 atomic layers and an H-capped back. The lowest 2 layers and their H are held. For this record DFT relaxed all but the 32 held atoms of the slab's 80 (Si₅₆H₁₆I₈), in a periodic cell of 10.87 by 10.87 Å at 90° (1.18 nm²) that is 30 Å high. The cell's sides and the held atoms' places were set beforehand, with our DFT code, another plane-wave PAW code.", "dft": "Plane-wave PAW DFT in VASP 6.6.1, with a cutoff of 500 eV, a 2×2 mesh of k-points shifted from Γ by 0.5 and 0.5 of a step, Gaussian smearing of 0.01 eV and a dipole correction. Each gas is one molecule in a box, at the same cutoff. The PAW datasets are VASP's H_GW, I and Si, whose projectors are applied in real space on slabs. Structures were converged on r²SCAN+rVV10's own forces, to 0.03 eV/Å unless a doubt says otherwise, by our optimiser, in which a learned potential only chooses the next point. Each energy is then a single point from a fresh start, with its total moment held at a whole number. Where a closed shell on a slab had orbitals that polarise easily, or a narrow gap, a start with opposed moments was tried too, and a triplet if that won, if the gap was narrow or, in r²SCAN+rVV10, if one atom had filled and empty levels close together. A molecule with a small gap was tried at other total moments. Other methods began from r²SCAN+rVV10's moments, and on a slab kept an open shell's total. The lowest state is given, and that search can miss a lower one. The values in HSE06-D3(BJ), rev-vdW-DF2 and RPBE are such single points on r²SCAN+rVV10's structures, and not those methods' own minima or saddles. RPBE has no dispersion term, so can put a state that dispersion binds, as it does a large adsorbed molecule, far too high. Short launches in RPBE start each run, seed its spins, and print the charges of r²SCAN+rVV10's orbitals, which they then hold still. Their energies and forces, of which VASP can warn, aren't used. HSE06's exact exchange is on VASP's coarser grid (PRECFOCK = Fast), which by an estimate puts about 1% of such cases off by 0.02 to 0.05 eV, or over 10% of a small value.", "search": "Paths were searched with the potential PET-MAD (PET-MAD-S 1.6, learned from r²SCAN without spin), with D3(BJ) added. From 2 choices of reacting atoms it relaxed 163 poses with the bonds half made, tried to climb from 22 of them to saddles, and drove the bonds from 10 other starts, and found 7 paths, repeats included. 2 of the lowest paths were then tried in DFT. The record gives one that runs downhill from the gas if there is one, and otherwise the lowest, preferring those without side reactions. Each saddle has a negative curvature in DFT, and was followed down on both sides. A lower path, or another reaction altogether, may exist. Any barrier between the gas and the path's start wasn't searched for in DFT. Beside those counts, a second search from 40 new starts, with another learned potential, offered DFT one further path. The path that is given came from it. Paths that begin after some other reaction were refused. That was so for 10 of the first search's tries, so another reaction may come first. The lowest product was also sought by a second search, from new starts. DFT also relaxed an adsorbed form that an earlier search had met on this surface, for this step or another. That gave the adsorbed complex, in which the gas lies 5.9 Å from the nearest of the surface's reacting atoms.", "zero_point_terms": "They are harmonic, from the vibrations of 10 atoms at and around the reacting bonds, with all the others held. DFT's are from central differences of 0.03 Å, which soften the turning of an X–H, so that a free H₂'s or HF's reads up to about 200i cm⁻¹. "}, "known_errors": ["Where 17 saddles from the same search were set against experiments, mostly for small molecules on silicon and metals, r²SCAN+rVV10's energy from the gas was off by 0.38 eV on average (70% of their mean size), and too low in 16. Against seven measured activation energies of eliminations from silanes, halodisilanes and germanes in the gas, r²SCAN+rVV10 with zero-point terms was off by 0.18 eV on average (8%), and missed our mark on the changes between like reactions (0.28 eV off, or about 100% of their mean size). On those molecules ωB97M-V (7%) and CCSD(T) (5%) met our marks. The highest step of one atom's removal didn't predict the measured activation energies of eight whole etches of Si and SiO₂, and missed our mark. Three of those, all by halogens or their atoms, had a stage for which no path to a stable product was found, and the other five were off by 0.8 eV on average (about 80%). These checks, and any counts of repeated searches, are from calculations in our DFT code, another code. The quickest 26 of 28 steps that were searched afresh in both codes had the same sort of outcome, though in one a search found only a part of the path. Their r²SCAN+rVV10 barriers and other energies differed by a mean 0.018 eV (under 2%), and by at most 0.05 eV but for two reaction energies (0.13 and 0.28 eV), whose searches probably found different products. The other 2 weren't compared.", "In a random 44 steps with a whole barrier, a harder search from another seed moved that by a mean 0.04 eV (3%), and lowered no highest saddle by over 0.05 eV, but in two it found only a barrier 0.3 or 0.5 eV (5 or 48%) higher. Of eight with a partial or stray path, it lowered one by 1.05 eV (75% of those barriers' mean). Of 11 with no barrier, it gave a saddle in one. ", "Energies are electronic ones, extrapolated to no smearing, with no zero-point, thermal or entropy terms and no spin–orbit coupling. They hold for this slab and coverage, and the slab's size wasn't varied for this case."], "doubts": ["In this step both of the molecule's halves form new bonds. A step in which one atom is taken and the rest escapes as a radical wasn't searched, and may be easier.", "This face is ideally flat, whereas an etched wafer is rougher.", "Some of these results are doubtful; see the notes after them."], "reacting_bonds": {"mechanism_searched": "The reacting Si atom gains I, and the Si atom from which it parts gains I.", "site_and_mechanism": "directly", "bonds_to_form": ["Si49–I81", "Si41–I82"], "bonds_to_break": ["I81–I82", "Si49–Si41"]}, "outcome": "Two saddles were found on the path.", "values": [{"quantity": "barrier", "definition": "The energy of saddle 2 less that of the adsorbed complex. It's the path's largest rise from a minimum to a later saddle. The path itself starts 2.13 eV above the latter, and no barrier between those two was calculated.", "eV": {"r²SCAN+rVV10": 3.02, "HSE06-D3(BJ)": 2.53, "rev-vdW-DF2": 2.55, "RPBE": 3.99}}, {"quantity": "saddle's energy from the gas", "definition": "The energy of saddle 2 less that of the reactants apart. It's negative where the saddle lies below the gas's level.", "eV": {"r²SCAN+rVV10": 2.65, "HSE06-D3(BJ)": 2.08, "rev-vdW-DF2": 2.14, "RPBE": 3.97}}, {"quantity": "reverse barrier", "definition": "The energy of saddle 1 less that of intermediate 2. It's the largest such rise on the way back from the path's end.", "eV": {"r²SCAN+rVV10": 0.61, "HSE06-D3(BJ)": 0.63, "rev-vdW-DF2": 0.47, "RPBE": 0.53}}, {"quantity": "adsorption energy", "definition": "The energy of the adsorbed complex less that of the reactants apart. It's negative where the gas binds, before it reacts. Only places near the reacting sites were searched.", "eV": {"r²SCAN+rVV10": -0.36, "HSE06-D3(BJ)": -0.45, "rev-vdW-DF2": -0.4, "RPBE": -0.02}}, {"quantity": "reaction energy", "definition": "The energy of the path's end less that of the reactants apart. It's negative where the step releases energy. The product is the minimum in which this path ends, and may not be the lowest.", "eV": {"r²SCAN+rVV10": 2.63, "HSE06-D3(BJ)": 1.98, "rev-vdW-DF2": 2.11, "RPBE": 3.97}}], "notes": ["Where two minima follow each other on the path, the saddle between them wasn't located. They can differ in conformation or in bonding.", "A separate search over sites and conformers found no product of this equation alone that lies more than 0.05 eV below this path's."], "states": {"about": "All of these are r²SCAN+rVV10's, unless a key names another method. An atom's number is its place in the cell, and a bonded neighbour is any atom within about 1.3 times the sum of the covalent radii, which at a saddle can be a mere contact. Energies count from the surface before the step, with any arriving gas far away. An imaginary wavenumber is from DFT's curvature along a direction that the optimiser's model gave, so its size is roughly a lower limit. A slab's gap and edges are those of the whole thin slab at its k-points, surface states and underside included, so they aren't the material's own. Those points omit Γ, so they can overstate even the slab's gap, and serve only to compare states. Where a molecule has no bound empty level, its LUMO is a state of its box. The dipole is the whole cell's, and is positive where its positive end is on top. Bader's charges are left out where their basins were doubtful, and on a slab with covalent bonds between like atoms, where their signs can mislead. Hirshfeld's are on another scale, and are usually several times smaller. ", "in_order": [{"state": "the surface before the step", "is": "a minimum", "lengths_Å": {"Si49–Si41": 2.33}, "bonded_neighbours_Å": {"Si41": "Si49 2.33, Si37 2.35, Si34 2.37, Si50 2.38", "Si49": "Si48 2.33, Si41 2.33, Si52 2.41, I73 2.45"}, "hirshfeld_charges_e": {"Si41": -0.01, "Si49": 0.04}, "gap_eV": {"r²SCAN+rVV10": 1.4, "HSE06-D3(BJ)": 1.85}, "band_edges_from_the_vacuum_eV": {"r²SCAN+rVV10": {"highest_filled": -5.53, "lowest_empty": -4.13}, "HSE06-D3(BJ)": {"highest_filled": -5.86, "lowest_empty": -4.02}}, "dipole_e_Å": -0.28}, {"state": "the arriving gas", "is": "a molecule of I₂", "lengths_Å": {"I81–I82": 2.67}, "bonded_neighbours_Å": {"I81": "I82 2.67", "I82": "I81 2.67"}, "hirshfeld_charges_e": {"I81": 0.0, "I82": 0.0}, "homo_lumo_gap_eV": {"r²SCAN+rVV10": 2.16, "HSE06-D3(BJ)": 2.98}}, {"state": "the adsorbed complex", "is": "a minimum off the path, the lowest that was found with the gas whole, which may lie at another site", "energy_eV": -0.36, "lengths_Å": {"I81–I82": 2.71, "I81–I76": 3.34, "I81–I73": 4.2}, "bonded_neighbours_Å": {"I73": "Si49 2.46", "I76": "Si52 2.47, I81 3.34", "I81": "I82 2.71, I76 3.34", "I82": "I81 2.71"}, "hirshfeld_charges_e": {"I73": -0.02, "I76": 0.0, "I81": -0.04, "I82": -0.06}, "gap_eV": {"r²SCAN+rVV10": 1.4, "HSE06-D3(BJ)": 1.85}, "dipole_e_Å": -0.58, "other_bonds_since_the_reactants": "I76–I81 formed"}, {"state": "the path's start", "is": "a minimum", "energy_eV": 1.77, "lengths_Å": {"Si49–I81": 5.4, "Si41–I82": 3.27, "I81–I82": 2.72, "Si49–Si41": 2.38}}, {"state": "saddle 1", "is": "a saddle", "energy_eV": 2.13, "lengths_Å": {"Si49–I81": 4.86, "Si41–I82": 2.93, "I81–I82": 2.9, "Si49–Si41": 2.61}, "angles_deg": {"I82–I81–Si49": 28, "Si41–Si49–I81": 94, "I81–I82–Si41": 154, "Si49–Si41–I82": 58}, "bonded_neighbours_Å": {"Si41": "Si50 2.39, Si37 2.40, Si34 2.40, Si49 2.61, I82 2.93", "Si49": "Si48 2.36, Si52 2.44, Si41 2.61, I73 2.53, I82 2.69", "I81": "I82 2.90", "I82": "Si49 2.69, Si41 2.93, I81 2.90"}, "hirshfeld_charges_e": {"Si41": -0.01, "Si49": 0.05, "I81": -0.12, "I82": 0.14}, "gap_eV": {"r²SCAN+rVV10": 0.66, "HSE06-D3(BJ)": 1.14}, "dipole_e_Å": -0.45}, {"state": "intermediate 1", "is": "a minimum", "energy_eV": 1.81, "lengths_Å": {"Si49–I81": 5.48, "Si41–I82": 2.54, "I81–I82": 4.7, "Si49–Si41": 3.73}, "other_bonds_since_the_reactants": "Si49–I82 and I74–I81 formed"}, {"state": "intermediate 2", "is": "a minimum", "energy_eV": 1.52, "lengths_Å": {"Si49–I81": 4.63, "Si41–I82": 2.67, "I81–I82": 3.14, "Si49–Si41": 3.48}, "bonded_neighbours_Å": {"Si41": "Si34 2.34, Si50 2.34, Si37 2.37, I82 2.67", "Si49": "Si52 2.38, Si48 2.38, I73 2.44, I82 2.51", "I81": "I82 3.14", "I82": "Si49 2.51, Si41 2.67, I81 3.14"}, "hirshfeld_charges_e": {"Si41": 0.0, "Si49": 0.08, "I81": -0.32, "I82": 0.18}, "gap_eV": {"r²SCAN+rVV10": 1.15, "HSE06-D3(BJ)": 1.55}, "dipole_e_Å": -0.77, "other_bonds_since_the_reactants": "Si49–I82 formed"}, {"state": "saddle 2", "is": "a saddle", "energy_eV": 2.65, "lengths_Å": {"Si49–I81": 3.06, "Si41–I82": 2.54, "I81–I82": 3.55, "Si49–Si41": 3.76}, "angles_deg": {"I82–I81–Si49": 46, "Si41–Si49–I81": 97, "I81–I82–Si41": 114, "Si49–Si41–I82": 44}, "bonded_neighbours_Å": {"Si41": "Si34 2.33, Si50 2.34, Si37 2.35, I82 2.54", "Si49": "Si52 2.41, Si48 2.53, I73 2.46, I82 2.60, I81 3.06", "I81": "Si49 3.06", "I82": "Si41 2.54, Si49 2.60"}, "hirshfeld_charges_e": {"Si41": 0.03, "Si49": 0.09, "I81": -0.3, "I82": 0.17}, "gap_eV": {"r²SCAN+rVV10": 0.75, "HSE06-D3(BJ)": 1.17}, "dipole_e_Å": -0.54}, {"state": "the path's end", "is": "a minimum", "energy_eV": 2.63, "lengths_Å": {"Si49–I81": 2.71, "Si41–I82": 2.5, "I81–I82": 3.5, "Si49–Si41": 3.92}, "bonded_neighbours_Å": {"Si41": "Si34 2.33, Si50 2.34, Si37 2.35, I82 2.50", "Si49": "Si52 2.42, Si48 2.60, I73 2.49, I81 2.71, I82 2.72", "I81": "Si49 2.71", "I82": "Si41 2.50, Si49 2.72"}, "hirshfeld_charges_e": {"Si41": 0.03, "Si49": 0.09, "I81": -0.18, "I82": 0.14}, "gap_eV": {"r²SCAN+rVV10": 1.04, "HSE06-D3(BJ)": 1.5}, "dipole_e_Å": -0.37, "other_bonds_since_the_reactants": "Si49–I82 formed"}]}, "structures": {"about": "Positions in Å of the reacting groups and the atoms that hold them, with the vacuum along +z. The minima and saddles are r²SCAN+rVV10's. The slab is periodic in its plane, so two bonded atoms may be printed a cell apart.", "the path's start": "Si34 2.72 8.15 12.59; Si37 5.40 5.46 12.26; Si41 4.16 6.72 13.89; Si48 1.37 3.99 13.75; Si49 3.18 4.83 14.96; Si50 6.11 7.54 14.99; Si52 5.00 3.27 14.96; I73 2.26 4.74 17.24; I81 2.73 8.16 19.18; I82 2.73 8.14 16.46", "saddle 1": "Si34 2.74 8.16 12.52; Si37 5.39 5.43 12.28; Si41 4.18 6.77 13.86; Si48 1.35 3.99 13.85; Si49 3.10 4.80 15.21; Si50 6.14 7.55 14.98; Si52 5.03 3.31 15.03; I73 2.29 3.83 17.40; I81 2.52 7.43 19.25; I82 2.72 7.20 16.37", "saddle 2": "Si34 2.72 8.28 12.31; Si37 5.36 5.36 12.32; Si41 4.25 7.04 13.55; Si48 1.56 3.95 13.85; Si49 3.06 4.31 15.86; Si50 6.05 7.83 14.80; Si52 5.00 3.08 15.14; I73 1.92 2.99 17.58; I81 4.01 5.57 18.48; I82 2.61 6.85 15.48", "the path's end": "Si34 2.73 8.28 12.28; Si37 5.37 5.36 12.32; Si41 4.27 7.05 13.52; Si48 1.55 3.93 13.91; Si49 3.05 4.28 16.00; Si50 6.05 7.82 14.81; Si52 4.96 3.06 15.16; I73 1.88 2.82 17.65; I81 3.94 5.50 18.25; I82 2.55 6.87 15.33"}, "notes_on_the_results": {"doubts": ["The layer is crowded, with a I of the reacting atom 3.76 Å from another atom's, and the energies include that strain or its relief.", "The path's start lies 2.13 eV above the adsorbed complex. No path up to it was converged, so a higher saddle may lie there.", "In the path's end I82 bridges Si41 and Si49, which the equation doesn't show."]}, "run_times": ["search for the step's paths with the learned potential PET-MAD and D3(BJ) (82 atoms): 4,292 s on 16 vCPUs (AMD EPYC).", "starts for a second search with the learned potential PET-MAD and D3(BJ) (82 atoms): 273 s on 8 vCPUs (AMD EPYC).", "searches for saddles and their ends with a learned potential, and not DFT (82 atoms): 230 s on one shared H100.", "single points on a second search's paths with the learned potential PET-MAD and D3(BJ) (82 atoms): 61 s on 4 vCPUs (AMD EPYC).", "search for the lowest product with the learned potential PET-MAD and D3(BJ) (82 atoms): 201 s on 16 vCPUs (Intel Xeon).", "first guesses at the step's saddles with the learned potential PET-MAD and D3(BJ) (82 atoms): 237 s on 16 vCPUs (AMD EPYC).", "relaxations with a learned potential, and not DFT (82 atoms): 52 s on one shared H100.", "checks of the proposed structures with the learned potential PET-MAD and D3(BJ) (82 atoms): 23 s on 8 vCPUs (Intel Xeon).", "single points of a molecule or a capped cluster in HSE06-D3(BJ), ωB97M-V, r²SCAN+rVV10, in a triple-zeta basis, in PySCF (2 atoms): 21 s on 8 vCPUs (AMD EPYC)."]}